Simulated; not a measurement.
{"formula": "Cs2SrYbSb2", "space_group": "P-4m2", "property": "refractive index and optical absorption", "method": {"name": "r²SCAN+rVV10 by independent particles, moved to HSE06's gap, without excitons, local fields, phonons or spin–orbit coupling", "program": "dft", "known_error": "We have no test on compounds of ytterbium, and in our tests on 54 other crystals with direct gaps over 1.2 eV, it missed the refractive index measured below the gap by 3% on average."}, "notes": ["The onsets share the error of HSE06's gap. In our tests on two compounds of divalent ytterbium, HSE06's gap without spin–orbit coupling was 0.3 and 0.85 eV narrower than the measured one.", "HSE06 puts ytterbium's filled 4f levels too high, so a gap that starts from them is too narrow, and far too narrow with the coupling.", "The remaining notes are on the crystal's structure and ground state.", "r²SCAN binds trivalent Yb too weakly, by about 0.6 eV for each Yb atom beyond its usual error, and divalent YbCl₂ by 0.4, in our tests against measurement.", "r²SCAN puts ytterbium's filled 4f states too high, so the real gap may be much wider than r²SCAN's.", "With spin–orbit coupling a gap in r²SCAN+rVV10 is usually too narrow, so it needn't be nearer the real one than the gap without."], "caution": "Some of these results are doubtful; see the notes after them.", "values": {"refractive_index_at_long_wavelengths": 2.28, "electronic_permittivity": 5.21, "refractive_index_at_589_nm": 2.59, "refractive_index_at_589_nm_by_polarisation": {"across c": 2.58, "along c": 2.59}, "birefringence_at_long_wavelengths": 0.009, "birefringence_at_589_nm": 0.008, "abbe_number": null, "onset_of_direct_absorption_at_1_per_μm_eV": 2.12, "onset_above_band_gap_eV": 0.22, "onset_of_direct_absorption_at_10_per_μm_eV": 2.69, "direct_absorption_at_589_nm_per_μm": 0.85, "efficiency_of_an_ideal_solar_cell_0.5_μm_thick_by_direct_absorption_percent": 18.3}, "structure": {"cell": {"a": 5.506, "c": 8.797}, "sites": [["Cs", "2g", 0, 0.5, 0.3676], ["Sr", "1a", 0, 0, 0], ["Yb", "1b", 0.5, 0.5, 0], ["Sb", "2g", 0, 0.5, 0.8075]], "relaxed_in": "r²SCAN+rVV10", "starting_structure": "a calculated one from the Open Quantum Materials Database"}, "ground_state": {"method": "r²SCAN+rVV10", "program": "dft", "energy_above_hull_meV_per_atom": 18, "magnetic_order": "none"}, "notes_on_the_results": {"notes": ["The shift to HSE06's gap, of 1.74 eV, is probably set by d or f levels. It would then be false for the other transitions, and this spectrum far from the real one.", "Every transition is moved up by 1.74 eV, which makes the least direct gap 1.99 eV, as in HSE06. The band gap in HSE06 is 1.90 eV, and without phonons nothing is absorbed between the two.", "The transition across r²SCAN+rVV10's least direct gap, at Γ, is weak: its Kane energy 2|p|²/m is 0.03 eV, as a mean over polarisations (0.04 across c and 0.00 along c). That is summed over the 6 transitions within about 0.03 eV of the lowest. The first transition at that point whose mean Kane energy is 1 eV or more lies 1.64 eV higher.", "The polarisations' onsets lie close together: their spread, from where one reaches 1 per μm to where all do, is 0.04 eV.", "Up to 9 eV, the mean ε₂, smoothed by 0.1 eV, has peaks of 2.0 at 2.8 eV, 11 at 5.0 eV, 10 at 5.7 eV and 2.5 at 8.0 eV.", "Light of 589 nm lies above the direct gap, so the index there is the real part of a complex one, which we haven't tested and which can change fast with the wavelength. The mean index rises by 0.1283 from 656 to 486 nm, for an Abbe number of 12.4, which doesn't count, since the crystal absorbs at or near those wavelengths.", "Sunlight (AM1.5G) offers 17.0 mA/cm² above the band gap of 1.90 eV, of which a film 500 nm thick on a mirror, with no reflection at its front, absorbs 12.5 by direct transitions. With only the radiative loss of a perfect absorber with that gap, a film's efficiency would be 18.3%. That is as uncertain as the absorption near the edge.", "The shift exceeds the gap that it corrects, so the strength of the absorption near the edge is uncertain. If p, d or f levels of Sb form a band edge, spin–orbit coupling mixes them, which can brighten a weak or forbidden transition, though not one that parity forbids. r²SCAN+rVV10 misplaces the f levels of Yb, so the transitions from or to them are unreliable.", "Spin–orbit coupling, which is left out, narrows the least direct gap by 0.56 eV, and may move the onsets by as much. The absorption at 589 nm could then be much stronger. A solar cell's efficiency could be far from this one.", "The remaining notes are on the crystal's structure and ground state.", "Spin–orbit coupling takes the ground state's density of states at the Fermi level from 0.00 to 2.12 per eV per atom."]}, "run_times": {"this_property": ["HSE06 single point with band energies (6 atoms, 75 k-points, bands at 7 k-points): 2.3 min on 16 vCPUs (Intel Xeon).", "r²SCAN+rVV10 single point with independent-particle optics (6 atoms, 128 k-points, 96 bands, k·p interpolation between the k-points): 1.9 min on 4 vCPUs (Intel Xeon).", "r²SCAN+rVV10 single point with independent-particle optics (6 atoms, 128 k-points, 1 k-point for the optics, 20 empty bands): 64 s on 4 vCPUs (Intel Xeon).", "Together these used 48 vCPU-minutes."]}}